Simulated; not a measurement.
{"formula": "LaTe", "space_group": "Fm-3m", "property": "a first look at the mean thermal expansion and, from orthorhombic up, each axis's", "method": {"name": "quasi-harmonic phonons in a learned potential, starting from the crystal as relaxed in r²SCAN+rVV10", "program": "the learned potential PET-MAD", "settings": {"potential": "PET-MAD"}, "in_general": "The potential, not DFT, relaxes the crystal, whose phonons are calculated with it pulled and pushed. Grüneisen's relation gives the expansion, at the volume of 0 K. A potential's phonons can change erratically with strain. Which axis expands most is often wrong. The potential gives the forces and stresses. Our own scripts relax the crystal and take its compliance and force constants by finite differences, phonopy interpolates those, and the scripts sum over the modes."}, "caution": "Some of these results are doubtful; see the notes after them.", "structure": {"cell": {"a": 6.462}, "sites": [["La", "4a", 0, 0, 0], ["Te", "4b", 0.5, 0.5, 0.5]], "relaxed_in": "r²SCAN+rVV10", "starting_structure": "a measured one from the Crystallography Open Database"}, "values": {"mean_linear_thermal_expansion_at_300_K_by_a_learned_potential_in_10⁻⁶/K": null, "mean_linear_thermal_expansion_from_300_to_1000_K_by_a_learned_potential_in_10⁻⁶/K": null, "mean_Grüneisen_parameter_at_300_K_by_a_learned_potential": null, "thermal_pressure_coefficient_at_300_K_by_a_learned_potential_in_MPa/K": null, "Reuss_bulk_modulus_at_300_K_by_a_learned_potential_in_GPa": null, "heat_capacity_at_constant_pressure_at_300_K_by_a_learned_potential_in_J/(K·mol_of_atoms)": null, "thermal_expansion_along_a_at_300_K_by_a_learned_potential_in_10⁻⁶/K": null, "thermal_expansion_along_b_at_300_K_by_a_learned_potential_in_10⁻⁶/K": null, "thermal_expansion_along_c_at_300_K_by_a_learned_potential_in_10⁻⁶/K": null}, "notes_on_the_results": {"notes": ["Thermal expansion, quasi-harmonic to first order, in the learned potential PET-MAD, which learned r²SCAN: not settled, since on a structure that the potential relaxed and DFT didn't, the crystal's phonons, averaged over its pulls and pushes, have an imaginary mode of 69i cm⁻¹ at q = (0.98, 0.02, 0.02), which has 75% of its kinetic energy on La. It may be unstable, or turn so under a slight strain, but a potential can also invent such a mode. Here q is in the reciprocal axes of the conventional cell."]}, "run_times": {"this_calculation": ["The learned potential PET-MAD, relaxation (2 atoms): 8 s on 4 vCPUs (AMD EPYC).", "The learned potential PET-MAD, relaxation, and quasi-harmonic phonons in supercells (2-atom unit cell): 20 s on 4 vCPUs (AMD EPYC).", "Together these used 1.9 vCPU-minutes."]}}